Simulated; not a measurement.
{"material": "TiAl(101) on TiB(210) (FeB structure)", "family": "metal films on borides", "design": {"metal": "TiAl(101)", "substrate": "TiB(210)"}, "interface": "TiAl(101) on TiB(210) (FeB structure)", "metal_structure": "L1₀", "model": "A clean film on a clean face, at 0 K. It is strained to a common cell with at least six of its atoms to a layer, and never to a smaller one or a multiple of that, even where the two lattices match, so it usually meets the face at many different sites. The work of adhesion is the work to part them, or twice the metal's surface energy if that is less. The contact angle follows from it by the Young–Dupré equation.", "method": "r²SCAN+rVV10 with PAW at 450 eV, in the DFT code. The learned potential PET-MAD searched for the face's reconstruction and the film's placing, and DFT relaxed the lowest that it found, with the ceramic's lower half held and the film's outer layers rigid. There is no dipole correction. Each material's crystal and surface energy, and an insulator's band edges, were calculated once beforehand, and aren't among this design's timed runs.", "check_against_measurements": {"summary": "The work of adhesion was compared with published wetting, mostly read at second hand (Samsonov 1973, Passerone 2006 and 2007, and others). Nearly all is of liquid drops, whose works were divided by 0.78, the median ratio of the liquids' measured tensions to the calculated surface energies. On 18 pairs, changes were 1.21 J/m² off, against 1.36 for predicting none. All 18 were calculated to wet fully, though 13 were measured at over 90°, perhaps on oxidised faces. Each value is then twice the metal's surface energy, whatever the substrate. With one disputed pair, Cu on TiB₂, the method is no better than predicting no change. The height is unchecked. Those pairs are all on TiB₂, ZrB₂ and HfB₂, so the other borides are unchecked, as are films of Sb, Bi and compounds.", "properties": {"work of adhesion": {"bar": "missed, with an error in a change of 1.21 J/m² where at most 0.45 was allowed, and 55% of signs right where 80% were needed", "least_change_taken_as_resolved": "1.3 J/m²"}}}, "known_limit": "The work to part is the strained film's, while the metal's surface energy is the unstrained one. The contact angle, the cap on the work of adhesion and any interface energy therefore mix the two, and may be biased where the strain changes the film's area by over 5%, as it does in this cell. The size of that bias wasn't calculated.", "warnings": ["The film is perfectly ordered, and none of its elements is let gather at a face. Its contact angle is only formal."], "work_of_adhesion_J_per_m2": 4.09, "work_to_part_J_per_m2": 4.1, "work_to_part_before_sides_relax_J_per_m2": 4.5, "work_to_part_by_PET_MAD_J_per_m2": 3.62, "given_back_as_sides_relax_J_per_m2": {"film": 0.24, "ceramic": 0.17}, "contact_angle_degrees": 0, "metal_surface_energy_J_per_m2": 2.05, "ceramic_surface_energy_mean_of_both_faces_J_per_m2": 3.15, "first_layer_above_highest_ceramic_atom_angstrom": 1.78, "first_layer_to_nearest_ceramic_atom": {"Al–B": {"least_angstrom": 2.26, "mean_angstrom": 2.38, "film_atoms": 6, "film_atoms_near_the_least": 6, "near_means_within_angstrom": 0.35}, "Al–Ti": {"least_angstrom": 2.62, "mean_angstrom": 2.7, "film_atoms": 6, "film_atoms_near_the_least": 6, "near_means_within_angstrom": 0.35}, "Ti–B": {"least_angstrom": 2.39, "mean_angstrom": 2.43, "film_atoms": 6, "film_atoms_near_the_least": 6, "near_means_within_angstrom": 0.35}, "Ti–Ti": {"least_angstrom": 2.65, "mean_angstrom": 2.75, "film_atoms": 6, "film_atoms_near_the_least": 6, "near_means_within_angstrom": 0.35}}, "in_the_top_angstrom_of_a_cell_of_the_bare_face": "4 B and 4 Ti", "area_angstrom2": 78.4, "film_principal_strains": [0.0123, -0.0678], "angle_as_laid_between_film_shortest_in_plane_bond_and_face_shortest_repeat_degrees": 32.3, "k_mesh": [3, 3, 1], "crystals": ["TiB is indexed in Pnma, with a = 6.091 Å, b = 3.044 Å, c = 4.550 Å, as DFT relaxed it. It started from the Crystallography Open Database's entry 9008946, which PET-MAD relaxed first.", "TiAl is indexed in P4/mmm, with a = 2.806 Å, c = 4.057 Å, as DFT relaxed it. It started from the Materials Project's entry mp-1953, which PET-MAD relaxed first."], "structure_relaxed_by_PET_MAD": {"cell_angstrom": [[0.0, -9.1, 0.0], [8.612, -4.55, 0.0], [0.0, 0.0, 27.028]], "elements": ["B", "B", "B", "B", "Ti", "Ti", "Ti", "Ti", "Ti", "Ti", "Ti", "Ti", "B", "B", "B", "B", "B", "B", "B", "B", "Ti", "Ti", "Ti", "Ti", "Ti", "Ti", "Ti", "Ti", "B", "B", "B", "B", "B", "B", "B", "B", "Ti", "Ti", "Ti", "Ti", "Ti", "Ti", "Ti", "Ti", "B", "B", "B", "B", "B", "B", "B", "B", "Ti", "Ti", "Ti", "Ti", "Ti", "Ti", "Ti", "Ti", "B", "B", "B", "B", "Ti", "Ti", "Ti", "Ti", "Ti", "Ti", "Al", "Al", "Al", "Al", "Al", "Al", "Ti", "Ti", "Ti", "Ti", "Ti", "Ti", "Al", "Al", "Al", "Al", "Al", "Al", "Ti", "Ti", "Ti", "Ti", "Ti", "Ti", "Al", "Al", "Al", "Al", "Al", "Al", "Ti", "Ti", "Ti", "Ti", "Ti", "Ti", "Al", "Al", "Al", "Al", "Al", "Al"], "positions_angstrom": [[6.093, -7.316, 5.5], [6.093, -11.866, 5.5], [1.787, -8.608, 5.5], [1.787, -4.058, 5.5], [4.084, -8.53, 5.612], [4.084, -3.98, 5.612], [8.39, -7.394, 5.612], [8.39, -11.944, 5.612], [6.656, -5.115, 6.034], [6.656, -9.665, 6.034], [2.35, -6.26, 6.034], [2.35, -1.71, 6.034], [4.745, -6.395, 6.2], [4.745, -10.944, 6.2], [0.439, -4.98, 6.2], [0.439, -0.43, 6.2], [3.895, -7.274, 7.527], [3.895, -2.724, 7.527], [8.202, -8.651, 7.527], [8.202, -13.201, 7.527], [1.931, -8.539, 7.739], [1.931, -3.989, 7.739], [6.238, -7.386, 7.739], [6.238, -11.936, 7.739], [4.535, -5.107, 8.168], [4.535, -9.657, 8.168], [0.228, -6.268, 8.168], [0.228, -1.718, 8.168], [6.87, -5.004, 8.35], [6.87, -9.554, 8.35], [2.564, -6.37, 8.35], [2.564, -1.82, 8.35], [1.752, -7.284, 9.712], [1.752, -2.733, 9.693], [6.055, -8.645, 9.691], [6.062, -4.09, 9.707], [8.396, -8.528, 9.88], [8.394, -13.066, 9.882], [4.088, -7.398, 9.886], [4.087, -2.856, 9.866], [2.399, -5.136, 10.339], [2.382, -9.672, 10.34], [6.697, -6.244, 10.324], [6.696, -10.797, 10.349], [4.744, -5.014, 10.516], [4.721, -9.561, 10.5], [0.428, -6.364, 10.529], [0.426, -1.81, 10.496], [3.898, -8.708, 11.907], [3.912, -4.153, 11.84], [8.202, -7.225, 11.813], [8.207, -11.77, 11.919], [6.214, -8.501, 12.013], [6.254, -3.992, 12.101], [1.914, -7.388, 12.117], [1.919, -2.856, 12.038], [0.213, -5.024, 12.373], [0.216, -0.473, 12.339], [4.545, -6.37, 12.368], [4.465, -10.908, 12.309], [6.933, -6.284, 12.686], [6.868, -10.778, 12.677], [2.584, -5.081, 12.656], [2.6, -9.687, 12.698], [5.756, -15.943, 14.698], [1.439, -13.722, 14.701], [7.127, -13.827, 14.648], [2.791, -11.262, 14.617], [4.293, -18.092, 14.324], [8.498, -20.666, 14.34], [2.934, -15.819, 14.598], [7.173, -18.316, 14.546], [4.238, -13.491, 14.166], [8.574, -16.098, 14.183], [1.505, -9.023, 14.566], [5.76, -11.412, 14.584], [2.943, -14.321, 16.898], [7.255, -16.63, 16.866], [4.327, -12.072, 16.868], [8.67, -14.357, 16.854], [1.462, -16.58, 16.87], [5.748, -18.883, 16.873], [4.329, -16.623, 16.912], [8.62, -18.922, 16.889], [5.783, -14.345, 16.947], [1.471, -12.063, 16.908], [2.914, -9.756, 16.882], [7.205, -12.072, 16.866], [4.345, -15.016, 19.221], [8.651, -17.291, 19.221], [5.781, -12.741, 19.221], [1.474, -10.466, 19.221], [2.91, -17.291, 19.221], [7.216, -19.566, 19.221], [5.78, -17.291, 19.221], [1.474, -15.016, 19.221], [7.216, -15.016, 19.221], [2.91, -12.741, 19.221], [4.345, -10.466, 19.221], [8.651, -12.741, 19.221], [5.739, -15.752, 21.528], [1.432, -13.478, 21.528], [7.174, -13.478, 21.528], [2.868, -11.202, 21.528], [4.303, -18.027, 21.528], [8.61, -20.302, 21.528], [2.868, -15.752, 21.528], [7.174, -18.027, 21.528], [4.303, -13.478, 21.528], [8.609, -15.752, 21.528], [1.432, -8.928, 21.528], [5.739, -11.202, 21.528]]}, "structure_relaxed_by_DFT": {"cell_angstrom": [[0.0, -9.1, 0.0], [8.612, -4.55, 0.0], [0.0, 0.0, 27.028]], "elements": ["B", "B", "B", "B", "Ti", "Ti", "Ti", "Ti", "Ti", "Ti", "Ti", "Ti", "B", "B", "B", "B", "B", "B", "B", "B", "Ti", "Ti", "Ti", "Ti", "Ti", "Ti", "Ti", "Ti", "B", "B", "B", "B", "B", "B", "B", "B", "Ti", "Ti", "Ti", "Ti", "Ti", "Ti", "Ti", "Ti", "B", "B", "B", "B", "B", "B", "B", "B", "Ti", "Ti", "Ti", "Ti", "Ti", "Ti", "Ti", "Ti", "B", "B", "B", "B", "Ti", "Ti", "Ti", "Ti", "Ti", "Ti", "Al", "Al", "Al", "Al", "Al", "Al", "Ti", "Ti", "Ti", "Ti", "Ti", "Ti", "Al", "Al", "Al", "Al", "Al", "Al", "Ti", "Ti", "Ti", "Ti", "Ti", "Ti", "Al", "Al", "Al", "Al", "Al", "Al", "Ti", "Ti", "Ti", "Ti", "Ti", "Ti", "Al", "Al", "Al", "Al", "Al", "Al"], "positions_angstrom": [[6.093, -7.316, 5.5], [6.093, -11.866, 5.5], [1.787, -8.608, 5.5], [1.787, -4.058, 5.5], [4.084, -8.53, 5.612], [4.084, -3.98, 5.612], [8.39, -7.394, 5.612], [8.39, -11.944, 5.612], [6.656, -5.115, 6.034], [6.656, -9.665, 6.034], [2.35, -6.26, 6.034], [2.35, -1.71, 6.034], [4.745, -6.395, 6.2], [4.745, -10.944, 6.2], [0.439, -4.98, 6.2], [0.439, -0.43, 6.2], [3.895, -7.274, 7.527], [3.895, -2.724, 7.527], [8.202, -8.651, 7.527], [8.202, -13.201, 7.527], [1.931, -8.539, 7.739], [1.931, -3.989, 7.739], [6.238, -7.386, 7.739], [6.238, -11.936, 7.739], [4.535, -5.107, 8.168], [4.535, -9.657, 8.168], [0.228, -6.268, 8.168], [0.228, -1.718, 8.168], [6.87, -5.004, 8.35], [6.87, -9.554, 8.35], [2.564, -6.37, 8.35], [2.564, -1.82, 8.35], [1.739, -7.286, 9.703], [1.735, -2.728, 9.691], [6.042, -8.649, 9.687], [6.046, -4.092, 9.703], [8.366, -8.526, 9.884], [8.369, -13.07, 9.879], [4.061, -7.404, 9.883], [4.058, -2.858, 9.869], [2.374, -5.132, 10.355], [2.364, -9.668, 10.357], [6.676, -6.251, 10.338], [6.674, -10.809, 10.35], [4.729, -5.012, 10.506], [4.707, -9.554, 10.49], [0.407, -6.374, 10.512], [0.413, -1.816, 10.492], [3.895, -8.705, 11.897], [3.889, -4.16, 11.832], [8.184, -7.236, 11.799], [8.195, -11.789, 11.898], [6.203, -8.51, 12.006], [6.223, -3.977, 12.076], [1.895, -7.403, 12.071], [1.902, -2.877, 12.039], [0.197, -5.042, 12.36], [0.197, -0.484, 12.345], [4.533, -6.362, 12.366], [4.465, -10.897, 12.291], [6.91, -6.284, 12.67], [6.846, -10.804, 12.648], [2.564, -5.111, 12.638], [2.578, -9.688, 12.692], [5.75, -15.954, 14.677], [1.423, -13.715, 14.675], [7.104, -13.839, 14.622], [2.764, -11.246, 14.591], [4.259, -18.077, 14.298], [8.449, -20.682, 14.301], [2.911, -15.809, 14.559], [7.152, -18.328, 14.53], [4.2, -13.491, 14.173], [8.554, -16.119, 14.17], [1.491, -8.992, 14.546], [5.726, -11.392, 14.564], [2.942, -14.321, 16.884], [7.264, -16.634, 16.847], [4.333, -12.082, 16.852], [8.694, -14.357, 16.828], [1.466, -16.564, 16.852], [5.748, -18.883, 16.856], [4.328, -16.617, 16.886], [8.61, -18.92, 16.859], [5.793, -14.356, 16.94], [1.478, -12.069, 16.89], [2.91, -9.756, 16.855], [7.2, -12.081, 16.839], [4.354, -15.002, 19.193], [8.661, -17.277, 19.193], [5.79, -12.727, 19.193], [1.484, -10.452, 19.193], [2.919, -17.277, 19.193], [7.225, -19.552, 19.193], [5.79, -17.277, 19.193], [1.484, -15.002, 19.193], [7.225, -15.002, 19.193], [2.919, -12.727, 19.193], [4.354, -10.452, 19.193], [8.66, -12.727, 19.193], [5.748, -15.738, 21.501], [1.442, -13.463, 21.501], [7.183, -13.463, 21.501], [2.877, -11.188, 21.501], [4.313, -18.013, 21.501], [8.619, -20.288, 21.501], [2.877, -15.738, 21.501], [7.183, -18.013, 21.501], [4.313, -13.463, 21.501], [8.619, -15.738, 21.501], [1.442, -8.913, 21.501], [5.748, -11.188, 21.501]]}, "work_of_adhesion_is_capped": "The calculated work to part is larger than the metal's own work of cohesion, so the work of adhesion is the latter. The work to part is the interface's, and a margin of under about 0.1 J/m² doesn't settle which would break first.", "run_times": ["search of a film's placings with PET-MAD (112 atoms): 63 s on 16 vCPUs (AMD EPYC).", "r²SCAN+rVV10 relaxation of a slab, 5 runs (48 to 112 atoms): 47 to 191 s each on 16 vCPUs (AMD EPYC)."]}